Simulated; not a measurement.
{"material": "amorphous Si₆₄B₁₈Mg₁₈ oxide", "family": "silicate glasses and oxynitrides", "design": {"base": "Si", "second": "B", "second_percent": 18, "third": "Mg", "third_percent": 18, "fourth": null, "fourth_percent": 0, "nitrogen": 0}, "nominal_atomic_percent": {"B": 6.59, "Mg": 6.59, "O": 63.37, "Si": 23.44}, "method": "One cell of this glass, which learned potentials quenched from the melt and DFT then relaxed. One cell's values scatter about the glass's. Springs kept the hot anions from pairing. So fast a quench leaves more disorder than a real glass has, and the composition may really crystallise or unmix. VASP then calculated the cells in r²SCAN+rVV10 at one k-point, without spin. A cell counts as relaxed if no force is over 0.15 eV/Å. A learned potential proposes how the ions follow a strain or a field, and directions in which it slides are pinned. That can leave one cell's modulus a fifth too high. The moduli are Voigt's averages, an upper bound. Neighbours are counted within 1.32 times the cation's usual distance to its three nearest anions, and their means are over the cations. The mean bond length averages each kind of bond's median. The formation energy is from the elements' crystals and molecules, whose runs had their own cutoff and k-meshes, with no correction. The electrons' responses are plain r²SCAN's. The spectrum is of independent electrons on a finer mesh, with the empty bands raised by HSE06's shift. Tauc's line is fitted where α is 30,000 to 200,000 per cm, and no gap is given where it ends well below the cells' lowest transitions. The index is at 633 nm, from ε∞ in a finite field, with that spectrum's dispersion.", "check_against_measurements": {"summary": "Against measurements on dense films and bulk glasses of oxides and oxynitrides, this method's mean error, and its root-mean-square error in a change, were: density 1% low and 5% (45 cases); Young's modulus 18% low and 21% (29 cases); index 1% high and 3% (34 cases); dielectric constant κ 3% low and 37% (76 cases); Tauc gap 13% low and 23% (31 cases, and 1 with no value). Over amorphous materials of all sorts, they were 1% high and 2% for 50 bond lengths, and 1% high and 13% for 53 coordination numbers. No formation energy or thermal conductivity was compared.", "properties": {"density": {"bar": "met", "least_change_taken_as_resolved": "12%"}, "Young's modulus": {"bar": "missed, with an error in a change of 21% (23% among films), against a bar of 11% and 64% for predicting no change", "least_change_taken_as_resolved": "26%"}, "refractive index": {"bar": "missed, with an error in a change of 4.1% among films, against a bar of 3.5% and 19% for predicting no change", "least_change_taken_as_resolved": "7%"}, "dielectric constant κ": {"bar": "missed, with an error in a change of 37% (45% among films), against a bar of 15% and 90% for predicting no change", "least_change_taken_as_resolved": "57%"}, "Tauc gap": {"bar": "missed, with an error in a change of 23%, against a bar of 9% and 39% for predicting no change", "least_change_taken_as_resolved": "26%"}, "mean bond length": {"bar": "missed, with an error in a change of 2.7% among films, against a bar of 2% and 22% for predicting no change", "least_change_taken_as_resolved": "4%"}, "mean coordination number": {"bar": "missed, with an error in a change of 13% (15% among films), against a bar of 10% and 69% for predicting no change", "least_change_taken_as_resolved": "17%"}}}, "atoms_in_the_cell": {"B": 6, "Mg": 7, "O": 64, "Si": 24}, "density_g_per_cm3": 2.268, "youngs_modulus_gpa": 58.912, "mean_coordination": 3.973, "mean_bond_length_angstrom": 1.682, "formation_energy_ev_per_atom": -2.896, "static_dielectric_constant": 4.61, "refractive_index": 1.489, "tauc_gap_ev": 6.886, "bulk_modulus_gpa": 36.114, "shear_modulus_gpa": 23.985, "electronic_dielectric_constant": 2.191, "hse06_gap_between_levels_at_gamma_ev": 6.007, "failures": [], "structure_from_the_learned_potential": {"cubic_cell_side_angstrom": 11.249, "positions_angstrom": {"B": [[5.893, 11.014, 4.569], [2.841, 4.406, 0.432], [7.842, 10.802, 2.812], [2.474, 9.201, 10.179], [4.746, 5.709, 10.359], [9.436, 9.014, 2.442]], "Mg": [[10.794, 2.774, 2.288], [2.882, 5.99, 7.862], [11.24, 9.305, 11.223], [5.798, 4.168, 1.064], [7.012, 1.856, 2.215], [10.059, 0.393, 1.18], [4.666, 8.18, 8.539]], "O": [[4.68, 0.358, 4.548], [1.999, 0.424, 4.546], [2.662, 3.078, 0.619], [2.378, 5.824, 4.337], [8.692, 1.211, 10.116], [10.988, 4.982, 9.866], [7.266, 6.868, 1.442], [10.11, 0.006, 8.17], [6.211, 5.3, 5.349], [8.776, 3.723, 9.76], [2.112, 9.033, 0.244], [10.032, 2.415, 0.576], [3.842, 0.789, 11.045], [9.056, 2.53, 3.049], [11.083, 7.509, 10.748], [3.516, 7.794, 7.067], [1.133, 6.664, 8.132], [3.799, 9.585, 9.896], [10.239, 9.664, 1.602], [6.104, 10.643, 10.543], [8.5, 5.17, 3.146], [1.762, 3.43, 5.212], [6.096, 5.642, 10.764], [6.786, 3.224, 3.872], [10.121, 4.363, 7.538], [5.125, 2.347, 1.516], [7.408, 3.054, 0.642], [8.448, 9.633, 6.871], [6.758, 0.099, 3.556], [2.92, 1.149, 2.253], [4.059, 4.767, 11.114], [5.306, 5.022, 2.75], [9.457, 7.636, 2.58], [8.991, 3.753, 5.333], [8.134, 0.274, 1.731], [6.593, 7.672, 6.532], [1.106, 8.934, 6.744], [3.352, 1.712, 6.404], [11.124, 5.354, 5.315], [8.457, 9.663, 3.21], [6.193, 9.471, 8.214], [10.903, 2.324, 9.088], [0.294, 0.965, 2.5], [0.929, 6.999, 2.657], [4.383, 9.87, 1.197], [4.343, 3.55, 4.84], [7.323, 7.282, 4.082], [6.637, 8.087, 10.362], [6.223, 10.132, 5.567], [8.715, 6.362, 10.549], [8.684, 6.178, 6.123], [1.543, 9.085, 9.252], [8.491, 9.736, 9.508], [3.316, 7.778, 2.375], [1.967, 5.353, 0.857], [3.294, 4.289, 7.219], [2.449, 8.385, 4.657], [4.239, 6.473, 9.397], [1.952, 10.059, 2.512], [10.54, 5.487, 1.074], [3.329, 10.283, 6.341], [10.388, 8.541, 8.279], [10.957, 11.197, 10.652], [0.631, 4.384, 2.978]], "Si": [[10.23, 3.818, 9.041], [10.224, 0.895, 9.559], [8.145, 6.718, 2.809], [10.338, 6.141, 10.8], [2.292, 7.249, 3.547], [6.939, 9.544, 9.713], [9.749, 4.941, 6.111], [1.7, 0.374, 2.955], [3.229, 3.3, 6.005], [2.619, 8.826, 6.206], [8.369, 3.684, 3.853], [1.158, 4.741, 4.545], [4.565, 10.613, 11.012], [3.692, 1.867, 1.06], [2.983, 9.185, 1.66], [0.686, 5.62, 1.835], [3.325, 0.402, 5.474], [0.705, 8.16, 8.119], [5.557, 4.345, 4.154], [9.429, 9.809, 8.151], [7.212, 6.545, 5.517], [6.902, 9.251, 6.698], [8.661, 2.64, 10.988], [7.27, 6.753, 11.088]]}}, "structure_relaxed_by_dft": {"cubic_cell_side_angstrom": 11.228, "positions_angstrom": {"B": [[5.86, 10.992, 4.547], [2.826, 4.402, 0.45], [7.818, 10.782, 2.793], [2.474, 9.186, 10.14], [4.736, 5.694, 10.347], [9.429, 9.0, 2.442]], "Mg": [[10.787, 2.765, 2.283], [2.885, 5.976, 7.864], [0.013, 9.294, 11.208], [5.79, 4.155, 1.06], [6.98, 1.844, 2.212], [10.046, 0.392, 1.179], [4.676, 8.157, 8.522]], "O": [[4.641, 0.344, 4.533], [1.968, 0.394, 4.558], [2.638, 3.076, 0.652], [2.386, 5.807, 4.327], [8.687, 1.201, 10.087], [10.972, 4.958, 9.873], [7.266, 6.873, 1.432], [10.119, 11.224, 8.143], [6.19, 5.287, 5.339], [8.753, 3.711, 9.735], [2.113, 9.015, 0.229], [10.018, 2.408, 0.573], [3.814, 0.791, 11.038], [9.048, 2.517, 3.046], [11.08, 7.502, 10.725], [3.517, 7.764, 7.065], [1.129, 6.621, 8.138], [3.804, 9.571, 9.864], [10.227, 9.652, 1.594], [6.101, 10.643, 10.533], [8.491, 5.162, 3.14], [1.752, 3.423, 5.209], [6.088, 5.63, 10.75], [6.771, 3.223, 3.851], [10.099, 4.384, 7.532], [5.107, 2.346, 1.526], [7.394, 3.047, 0.648], [8.433, 9.615, 6.851], [6.715, 0.095, 3.518], [2.913, 1.137, 2.279], [4.045, 4.754, 11.101], [5.284, 5.021, 2.735], [9.452, 7.622, 2.593], [8.968, 3.762, 5.328], [8.118, 0.275, 1.708], [6.562, 7.666, 6.523], [1.099, 8.871, 6.708], [3.339, 1.705, 6.399], [11.102, 5.361, 5.303], [8.443, 9.65, 3.208], [6.182, 9.476, 8.198], [10.887, 2.324, 9.057], [0.284, 0.955, 2.498], [0.924, 6.999, 2.672], [4.38, 9.846, 1.188], [4.329, 3.525, 4.816], [7.293, 7.272, 4.067], [6.621, 8.081, 10.334], [6.212, 10.124, 5.55], [8.703, 6.36, 10.506], [8.658, 6.186, 6.113], [1.545, 9.069, 9.21], [8.485, 9.725, 9.487], [3.319, 7.744, 2.349], [1.951, 5.355, 0.863], [3.312, 4.287, 7.2], [2.5, 8.374, 4.64], [4.234, 6.464, 9.386], [1.942, 10.026, 2.5], [10.502, 5.496, 1.08], [3.318, 10.259, 6.36], [10.365, 8.507, 8.257], [10.957, 11.177, 10.632], [0.622, 4.384, 2.976]], "Si": [[10.211, 3.815, 9.025], [10.224, 0.889, 9.53], [8.134, 6.71, 2.803], [10.323, 6.14, 10.779], [2.305, 7.234, 3.54], [6.932, 9.546, 9.695], [9.729, 4.952, 6.101], [1.685, 0.356, 2.964], [3.224, 3.29, 5.994], [2.625, 8.796, 6.199], [8.358, 3.675, 3.842], [1.157, 4.737, 4.539], [4.555, 10.602, 10.984], [3.669, 1.861, 1.082], [2.979, 9.158, 1.648], [0.671, 5.628, 1.839], [3.301, 0.389, 5.478], [0.704, 8.12, 8.104], [5.536, 4.336, 4.138], [9.422, 9.783, 8.127], [7.183, 6.541, 5.506], [6.884, 9.246, 6.681], [8.643, 2.628, 10.966], [7.26, 6.746, 11.058]]}}, "run_times": ["melt and quench on the learned potential PET-MAD-S 1.6 (with VASP's single points, to correct its pressure), 6 runs (96 to 101 atoms): 6,143 to 8,176 s each on 4 vCPUs (AMD EPYC).", "r²SCAN+rVV10 relaxation in VASP, 6 runs (96 to 101 atoms): 278 to 1,565 s each on 16 vCPUs (AMD EPYC).", "r²SCAN response to a field in VASP, 4 runs (96 to 101 atoms): 1,213 to 2,446 s each on 16 vCPUs (AMD EPYC).", "r²SCAN+rVV10 force constants in VASP, 4 runs (96 to 101 atoms): 488 to 640 s each on 16 vCPUs (AMD EPYC).", "r²SCAN+rVV10 elastic constants in VASP, with no result: 855 s on 16 vCPUs (Intel Xeon).", "HSE06 levels in VASP, 4 runs (96 to 101 atoms): 132 to 167 s each on 16 vCPUs (AMD EPYC).", "r²SCAN optical spectrum in VASP, 4 runs (96 to 101 atoms): 522 to 579 s each on 16 vCPUs (AMD EPYC).", "r²SCAN response to a field in VASP (again, by damped steps, as the Born charges had missed their sum rule), 2 runs (96 to 101 atoms): 2,267 to 4,014 s each on 16 vCPUs (AMD EPYC).", "r²SCAN+rVV10 elastic constants in VASP, 5 runs (96 to 101 atoms): 710 to 1,449 s each on 16 vCPUs (AMD EPYC, Intel Xeon)."]}